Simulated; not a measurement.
{"molecule": "WO(OMe)2", "what": "How dimethoxooxotungsten ionises, takes up an electron and breaks into ions, in the gas", "formula": "C2H6O3W", "ligands": {"OMe": "methoxo"}, "about": "Each species is calculated as one molecule in vacuum, in its lowest form found. Molecules are chosen to fill series, and some have never been made.", "series": ["The ions of MO(OMe)2, in the gas", "The ions of W(O)X2, in the gas", "The ions of WOₙ(OMe)2, in the gas", "The ions of WO(OMe)ₙ, in the gas", "Ions by the loss of O from MO(OMe)2, in the gas", "Ions by the loss of O from W(O)X2, in the gas", "Ions by the loss of O from WO(OMe)ₙ, in the gas", "Ions by the loss of OMe from MO(OMe)2, in the gas", "Ions by the loss of X from W(O)X2, in the gas", "Ions by the loss of OMe from WOₙ(OMe)2, in the gas"], "method": {"program": "PySCF 2.15.1, with density fitting. Our own code converges most of its orbitals, by direct minimisation, moves the atoms, and does some of its sums in a faster order.", "structures": "Relaxed in ωB97X-D3(BJ) and def2-TZVP (def2-SVP on C and H past 12 atoms), with core potentials beyond Kr, and with diffuse s and p functions for an anion. Differences of its forces gave the harmonic vibrations. Hirshfeld's charges and spins rest on spherical, spin-restricted Hartree–Fock atoms in their ground configurations, with fractional fillings.", "search": "A neutral's shapes, conformers and spins were searched with the learned potential OrbMol-v2, and then with DFT. Each ion was relaxed in its likely spins, first in def2-SVP, from the neutral's structure, from forms that the potential proposed and, with up to 8 atoms, from stretched and bent ones. It's the lowest form that any start reached, even if its bonds changed. Other isomers weren't searched for, and may lie lower.", "energies": "Differences of single points on those structures, with all electrons and scalar relativity (X2C), in x2c-TZVPPall with diffuse s, p and d functions (on H, x2c-TZVPall with a diffuse s). Each electronic state is the lowest found in ωB97X-D3(BJ), and the other methods start from it. Open shells are unrestricted, and so is a singlet where that was found to lower it. The main method is ωB97M-V, whose VV10 term is added after convergence, and B2GP-PLYP is a double hybrid. Each species has the spin that is lowest in ωB97M-V, unless all three other functionals put another lower. PBE0, and r²SCAN more so, tend to spread a hole or an extra electron too widely, which makes such ions too stable. An anion counts only if it holds its electron, in ωB97M-V and at its own structure, since the energy of one that doesn't depends on the basis.", "CCSD(T)": "On BHandHLYP's determinant of the same state, in x2c-QZVPPall with diffuse s to f functions (on H, x2c-TZVPPall with diffuse s and p). The empty orbitals are cut to the natural ones with fillings over about 10⁻⁴, and MP2 adds the rest. The valence is correlated, with the outer core of groups 1 to 12 and the filled d shell of groups 13 and 14. It isn't extrapolated to a complete basis.", "shared_terms": "Every method's value includes the same spin–orbit shift, from two-component X2C with Boettger's screening, in a split-valence basis, with 30% exact and 70% non-collinear Slater exchange, whose spin part is scaled where a transition metal's spin would otherwise change. In tests that scaling itself lowered a state by up to 0.14 eV (2% of an ionisation energy), and which states had it isn't recorded. The shift can also miss much of a degenerate level's lowering, which matters most in small radicals of heavy metals. Adiabatic values and thresholds are for 0 K, with the same unscaled zero-point energies. Vertical ones have none. An affinity is positive where the anion lies below the neutral.", "neutrals_whose_search_was_refined_in_PBE0-D3(BJ)_in_dft": ["OCH3"]}, "checks_against_measurements": ["On 24 measured vertical ionisation energies of transition metals' compounds (d⁰ and d¹⁰ halides and oxides, metallocenes and two carbonyls), ωB97M-V is off by a mean of 0.22 eV (2.3%), which passes the limit of 5% that was set beforehand, as do its trends. It had no case like this one, so this counts as unchecked.", "On 23 measured adiabatic ionisation energies of transition metals' compounds (small oxides, carbonyls, Cp compounds and three monofluorides), ωB97M-V is off by a mean of 0.22 eV (2.9%), which passes the limit of 5% that was set beforehand, as do its trends. It had no case like this one, so this counts as unchecked.", "On 36 measured adiabatic electron affinities of transition metals' compounds (mostly oxides and carbonyls, with only two halides), ωB97M-V is off by a mean of 0.20 eV (9.8%), which passes the limit of 12% that was set beforehand, as do its trends. It had no case like this one, so this counts as unchecked.", "On 14 measured vertical detachment energies (two thirds of them of metal halides' closed-shell anions), ωB97M-V is off by a mean of 0.13 eV (2.7%), but that is too few to judge. It gave no value for 1 more. Its mean signed error is -2.0%, and its largest is 0.22 eV. Its differences between related molecules are 17% off, and 5 of the 5 that are clearly not zero have the right sign. The other methods' mean errors are PBE0-D3(BJ) 11.1% on 14, r²SCAN-D4 15.0% on 14, B2GP-PLYP-D3(BJ) 5.4% on 14, CCSD(T) 1.2% on 14.", "On 16 measured thresholds of dissociative ionisation (of halomethanes, three hydrides and three carbonyls), ωB97M-V is off by a mean of 0.25 eV (2.1%), which passes the limit of 3% that was set beforehand, as do its trends. It had no case like this one, so this counts as unchecked.", "Vertical affinities and the other thresholds have no check of their own."], "check_of_the_search": "120 of these molecules, of up to 25 atoms, were drawn at random and calculated again from other starts, with twice the search. Of 63 main-group ones, 59 kept their ionisation energies and adiabatic affinity within 0.05 eV (about 0.5% of an ionisation energy), and in 1 a value changed by over 0.2 eV or only one search found the ion. Of 57 with a transition metal, 54 kept their ionisation energies and adiabatic affinity within 0.05 eV (about 0.5% of an ionisation energy), and in none a value changed by over 0.2 eV or only one search found the ion.", "check_in_a_second_code": "Psi4 1.11 repeated ωB97M-V's single points for 56 small molecules drawn at random, from its own first guess and with no search for the electronic state. Of 99 adiabatic ionisation energies and affinities, 88 agree within 0.02 eV (about 0.2% of an ionisation energy, or 1% of an affinity), and 9 differ by over 0.1 eV. In 8 of those Psi4's total energies are the higher, as they would be if it stopped in a higher state. The median difference is 0.3 meV. ", "doubts": ["Some of these results are doubtful; see the notes after them."], "ionisation": {"vertical_ionisation_energy": {"eV": {"ωB97M-V": 7.52, "PBE0-D3(BJ)": 7.28, "r²SCAN-D4": 7.13, "B2GP-PLYP-D3(BJ)": 7.29, "CCSD(T)": 7.4}, "agreement": "They agree on its sign, and span 0.39 eV (5% of ωB97M-V's).", "of_which_eV": {"spin–orbit": 0.06}}, "adiabatic_ionisation_energy": {"eV": {"ωB97M-V": 7.33, "PBE0-D3(BJ)": 7.12, "r²SCAN-D4": 6.99, "B2GP-PLYP-D3(BJ)": 7.14, "CCSD(T)": 7.27}, "agreement": "They agree on its sign, and span 0.34 eV (5% of ωB97M-V's).", "of_which_eV": {"zero-point": 0.01, "spin–orbit": 0.03}}, "the_ion's_relaxation_from_the_neutral's_structure_in_ωB97M-V_eV": -0.17, "the_orbital_that_is_emptied_in_ωB97M-V": {"percent_on": {"W 5d": 62, "W 6s": 33}, "rms_radius_Å": 1.5, "without_that_electron_it_is_a": "doublet"}}, "attachment": {"adiabatic_electron_affinity": {"eV": {"ωB97M-V": 0.49, "PBE0-D3(BJ)": 0.51, "r²SCAN-D4": 0.49, "B2GP-PLYP-D3(BJ)": 0.39, "CCSD(T)": 0.5}, "agreement": "They agree on its sign, and span 0.12 eV (24% of ωB97M-V's).", "of_which_eV": {"zero-point": 0.07, "spin–orbit": -0.05}}, "anion's_vertical_detachment_energy": {"eV": {"ωB97M-V": 1.15, "PBE0-D3(BJ)": 1.12, "r²SCAN-D4": 0.99, "B2GP-PLYP-D3(BJ)": 1.12, "CCSD(T)": 1.2}, "agreement": "They agree on its sign, and span 0.21 eV (18% of ωB97M-V's).", "of_which_eV": {"spin–orbit": -0.14}}, "the_extra_electron's_orbital_in_the_relaxed_anion_in_ωB97M-V": {"percent_on": {"W 5d": 82, "O 2p": 8, "W 6s": 5}, "rms_radius_Å": 1.4, "note": "One of the two states is a broken-symmetry singlet, which can make this orbital too local.", "without_that_electron_it_is_a": "singlet"}, "notes": ["At the neutral's structure, WO(OMe)2⁻ isn't bound in these calculations, so no vertical affinity is given.", "With its dipole of 2.5 D in ωB97M-V, the neutral may hold an electron very weakly at its own structure, farther out than these bases reach."]}, "breaking": {"a_threshold_is": "The least energy that an electron has to bring, for two parts at rest in their lowest forms. An ion can appear later than that, since no barrier or rate of breaking is calculated, and attachment happens only at the molecule's resonances, which aren't calculated either. A negative threshold means that the step gives out energy. To break a bond into neutrals or an ion pair, an electron usually has to excite the molecule first, which can take several eV more than the energy given. Only the breaks that are listed were calculated, and another, such as one within a ligand or the loss of H2 or HX, may need less.", "breaks": [{"parts": [{"species": "W(OMe)2", "name": "dimethoxotungsten", "spins": {"W(OMe)2": "triplet", "W(OMe)2⁺": "quartet", "W(OMe)2⁻": "quartet"}, "in_ωB97M-V_eV": {"adiabatic ionisation energy": 6.76, "adiabatic electron affinity": -0.01}}, {"species": "O", "name": "oxygen atom", "spins": {"O": "triplet", "O⁺": "quartet", "O⁻": "doublet"}, "in_ωB97M-V_eV": {"adiabatic ionisation energy": 13.79, "adiabatic electron affinity": 1.47}}], "thresholds": [{"bond dissociation energy at 0 K": "WO(OMe)2 → W(OMe)2 + O", "eV": {"ωB97M-V": 7.22, "PBE0-D3(BJ)": 7.33, "r²SCAN-D4": 7.82, "B2GP-PLYP-D3(BJ)": 7.56, "CCSD(T)": 7.47}, "agreement": "They agree on its sign, and span 0.60 eV (8% of ωB97M-V's).", "of_which_eV": {"zero-point": -0.08, "spin–orbit": 0.03}}, {"dissociative ionisation": "e⁻ + WO(OMe)2 → W(OMe)2⁺ + O + 2 e⁻", "eV": {"ωB97M-V": 13.98, "PBE0-D3(BJ)": 13.67, "r²SCAN-D4": 13.93, "B2GP-PLYP-D3(BJ)": 14.08, "CCSD(T)": 13.99}, "agreement": "They agree on its sign, and span 0.41 eV (3% of ωB97M-V's).", "of_which_eV": {"zero-point": -0.06, "spin–orbit": 0.09}, "dissociation_energy_of_WO(OMe)2⁺_into_these_in_ωB97M-V_eV": 6.65}, {"dissociative ionisation": "e⁻ + WO(OMe)2 → W(OMe)2 + O⁺ + 2 e⁻", "eV": {"ωB97M-V": 21.01, "PBE0-D3(BJ)": 21.16, "r²SCAN-D4": 21.51, "B2GP-PLYP-D3(BJ)": 21.21, "CCSD(T)": 20.97}, "agreement": "They agree on its sign, and span 0.54 eV (3% of ωB97M-V's).", "of_which_eV": {"zero-point": -0.08, "spin–orbit": 0.03}, "dissociation_energy_of_WO(OMe)2⁺_into_these_in_ωB97M-V_eV": 13.68}, {"dissociative attachment": "e⁻ + WO(OMe)2 → W(OMe)2⁻ + O", "eV": {"ωB97M-V": 7.23, "PBE0-D3(BJ)": 7.26, "r²SCAN-D4": 7.7, "B2GP-PLYP-D3(BJ)": 7.67, "CCSD(T)": 7.39}, "agreement": "They agree on its sign, and span 0.47 eV (7% of ωB97M-V's).", "of_which_eV": {"zero-point": -0.16, "spin–orbit": 0.09}, "dissociation_energy_of_WO(OMe)2⁻_into_these_in_ωB97M-V_eV": 7.72}, {"dissociative attachment": "e⁻ + WO(OMe)2 → W(OMe)2 + O⁻", "eV": {"ωB97M-V": 5.75, "PBE0-D3(BJ)": 5.96, "r²SCAN-D4": 6.33, "B2GP-PLYP-D3(BJ)": 6.19, "CCSD(T)": 6.07}, "agreement": "They agree on its sign, and span 0.58 eV (10% of ωB97M-V's).", "of_which_eV": {"zero-point": -0.08, "spin–orbit": 0.03}, "dissociation_energy_of_WO(OMe)2⁻_into_these_in_ωB97M-V_eV": 6.24}, {"ion pair": "e⁻ + WO(OMe)2 → W(OMe)2⁺ + O⁻ + e⁻", "eV": {"ωB97M-V": 12.51, "PBE0-D3(BJ)": 12.31, "r²SCAN-D4": 12.44, "B2GP-PLYP-D3(BJ)": 12.7, "CCSD(T)": 12.6}, "agreement": "They agree on its sign, and span 0.39 eV (3% of ωB97M-V's).", "of_which_eV": {"zero-point": -0.06, "spin–orbit": 0.09}}]}, {"parts": [{"species": "WO(OMe)", "name": "methoxooxotungsten", "spins": {"WO(OMe)": "quartet", "WO(OMe)⁺": "triplet", "WO(OMe)⁻": "triplet"}, "in_ωB97M-V_eV": {"adiabatic ionisation energy": 7.74, "adiabatic electron affinity": 1.51}}, {"species": "OCH3", "name": "methoxy radical", "spins": {"OCH3": "doublet", "OCH3⁺": "singlet", "OCH3⁻": "singlet"}, "in_ωB97M-V_eV": {"adiabatic ionisation energy, to OCH3⁺ (rearranged)": 7.17, "adiabatic electron affinity": 1.46}, "notes": ["OCH3⁺ has 1 stretched or broken C–H bond (1.89 Å) and 1 new O–H contact at a bonding distance (0.98 Å).", "In the search's def2-SVP, the lowest form with the neutral's bonds is a triplet 3.5 eV higher, which may not be a minimum."]}], "thresholds": [{"bond dissociation energy at 0 K": "WO(OMe)2 → WO(OMe) + OCH3", "eV": {"ωB97M-V": 4.92, "PBE0-D3(BJ)": 4.62, "r²SCAN-D4": 4.68, "B2GP-PLYP-D3(BJ)": 5.1, "CCSD(T)": 4.98}, "agreement": "They agree on its sign, and span 0.48 eV (10% of ωB97M-V's).", "of_which_eV": {"zero-point": -0.16, "spin–orbit": 0.07}}, {"dissociative ionisation": "e⁻ + WO(OMe)2 → WO(OMe)⁺ + OCH3 + 2 e⁻", "eV": {"ωB97M-V": 12.66, "PBE0-D3(BJ)": 12.36, "r²SCAN-D4": 12.31, "B2GP-PLYP-D3(BJ)": 12.65, "CCSD(T)": 12.71}, "agreement": "They agree on its sign, and span 0.40 eV (3% of ωB97M-V's).", "of_which_eV": {"zero-point": -0.14, "spin–orbit": 0.01}, "dissociation_energy_of_WO(OMe)2⁺_into_these_in_ωB97M-V_eV": 5.33}, {"dissociative ionisation": "e⁻ + WO(OMe)2 → WO(OMe) + OCH3⁺ (rearranged) + 2 e⁻", "eV": {"ωB97M-V": 12.09, "PBE0-D3(BJ)": 11.98, "r²SCAN-D4": 12.12, "B2GP-PLYP-D3(BJ)": 12.27, "CCSD(T)": 12.12}, "agreement": "They agree on its sign, and span 0.29 eV (2% of ωB97M-V's).", "of_which_eV": {"zero-point": -0.05, "spin–orbit": 0.08}, "dissociation_energy_of_WO(OMe)2⁺_into_these_in_ωB97M-V_eV": 4.76}, {"dissociative attachment": "e⁻ + WO(OMe)2 → WO(OMe)⁻ + OCH3", "eV": {"ωB97M-V": 3.4, "PBE0-D3(BJ)": 3.41, "r²SCAN-D4": 3.61, "B2GP-PLYP-D3(BJ)": 3.71, "CCSD(T)": 3.54}, "agreement": "They agree on its sign, and span 0.31 eV (9% of ωB97M-V's).", "of_which_eV": {"zero-point": -0.2, "spin–orbit": 0.06}, "dissociation_energy_of_WO(OMe)2⁻_into_these_in_ωB97M-V_eV": 3.89}, {"dissociative attachment": "e⁻ + WO(OMe)2 → WO(OMe) + OCH3⁻", "eV": {"ωB97M-V": 3.45, "PBE0-D3(BJ)": 3.24, "r²SCAN-D4": 3.29, "B2GP-PLYP-D3(BJ)": 3.6, "CCSD(T)": 3.43}, "agreement": "They agree on its sign, and span 0.36 eV (10% of ωB97M-V's).", "of_which_eV": {"zero-point": -0.19, "spin–orbit": 0.08}, "dissociation_energy_of_WO(OMe)2⁻_into_these_in_ωB97M-V_eV": 3.94}, {"ion pair": "e⁻ + WO(OMe)2 → WO(OMe)⁻ + OCH3⁺ (rearranged) + e⁻", "eV": {"ωB97M-V": 10.58, "PBE0-D3(BJ)": 10.77, "r²SCAN-D4": 11.05, "B2GP-PLYP-D3(BJ)": 10.88, "CCSD(T)": 10.68}, "agreement": "They agree on its sign, and span 0.47 eV (4% of ωB97M-V's).", "of_which_eV": {"zero-point": -0.08, "spin–orbit": 0.06}}]}], "notes": ["In ωB97M-V the lowest dissociative ionisation here is e⁻ + WO(OMe)2 → WO(OMe) + OCH3⁺ (rearranged) + 2 e⁻, at 12.09 eV. It's the lowest in the other methods too.", "Of the thresholds given, the lowest whose ion keeps its own bonds is e⁻ + WO(OMe)2 → WO(OMe)⁺ + OCH3 + 2 e⁻, at 12.66 eV.", "In ωB97M-V the lowest dissociative attachment here is e⁻ + WO(OMe)2 → WO(OMe)⁻ + OCH3, at 3.40 eV. Another is lower in PBE0-D3(BJ), r²SCAN-D4, B2GP-PLYP-D3(BJ) and CCSD(T)."]}, "structures": [{"species": "WO(OMe)2", "spin": "singlet", "spins_relaxed": ["singlet", "triplet"], "starts_relaxed": {"by the learned potential": 66, "by DFT": 2}, "in_ωB97X-D3(BJ)": {"parts": [{"part": "W", "count": 1, "Hirshfeld_charge_e": 0.52}, {"part": "O", "count": 1, "distances_Å": {"W–O": 1.688}, "Hirshfeld_charge_e": -0.35}, {"part": "OMe", "count": 2, "distances_Å": {"W–O": 1.841}, "Hirshfeld_charge_e": -0.08}], "angles_degrees": {"O–W–O": [117, 126]}, "zero_point_energy_eV": 2.373, "atoms_Å": "W 0.000 0.000 0.000; O 0.963 -0.198 -1.372; C 1.580 -1.558 2.213; O 0.597 -0.787 1.553; H 2.370 -1.851 1.518; H 2.006 -0.965 3.025; H 1.106 -2.451 2.626; C -2.410 1.726 -1.029; O -1.545 0.980 -0.200; H -2.494 2.740 -0.630; H -3.394 1.253 -1.027; H -2.025 1.765 -2.050"}}, {"species": "WO(OMe)2⁺", "spin": "doublet", "⟨S²⟩_in_ωB97M-V": 0.75, "starts_relaxed": {"by the learned potential": 26, "by DFT": 2}, "in_ωB97X-D3(BJ)": {"parts": [{"part": "W", "count": 1, "Hirshfeld_charge_e": 1.05, "Hirshfeld_spin": 0.98}, {"part": "O", "count": 1, "distances_Å": {"W–O": 1.671}, "Hirshfeld_charge_e": -0.24, "Hirshfeld_spin": 0.0}, {"part": "OMe", "count": 2, "distances_Å": {"W–O": 1.799}, "Hirshfeld_charge_e": 0.1, "Hirshfeld_spin": 0.01}], "angles_degrees": {"O–W–O": [114, 124]}, "zero_point_energy_eV": 2.386, "atoms_Å": "W 0.000 0.000 0.000; O 1.112 0.115 -1.242; C 1.668 -0.864 2.576; O 0.686 -0.577 1.560; H 2.649 -0.920 2.107; H 1.623 -0.066 3.316; H 1.392 -1.817 3.024; C -2.161 2.283 -0.541; O -1.391 1.133 -0.138; H -2.120 3.010 0.268; H -3.183 1.942 -0.697; H -1.736 2.683 -1.460"}}, {"species": "WO(OMe)2⁻", "spin": "doublet", "⟨S²⟩_in_ωB97M-V": 0.76, "spins_relaxed": ["doublet", "quartet"], "starts_relaxed": {"by the learned potential": 52, "by DFT": 6}, "in_ωB97X-D3(BJ)": {"parts": [{"part": "W", "count": 1, "Hirshfeld_charge_e": 0.17, "Hirshfeld_spin": 0.89}, {"part": "O", "count": 1, "distances_Å": {"W–O": 1.719}, "Hirshfeld_charge_e": -0.47, "Hirshfeld_spin": -0.01}, {"part": "OMe", "count": 1, "distances_Å": {"W–O": 1.944}, "Hirshfeld_charge_e": -0.34, "Hirshfeld_spin": 0.06}, {"part": "OMe", "count": 1, "distances_Å": {"W–O": 1.951}, "Hirshfeld_charge_e": -0.36, "Hirshfeld_spin": 0.07}], "angles_degrees": {"O–W–O": [116, 120, 124]}, "zero_point_energy_eV": 2.303, "atoms_Å": "W 0.000 0.000 0.000; O 1.205 0.062 -1.224; C 1.325 -0.625 2.682; O 0.275 -0.747 1.774; H 2.099 -1.385 2.496; H 1.806 0.361 2.629; H 0.953 -0.770 3.707; C -2.135 2.133 -0.215; O -1.754 0.791 -0.323; H -2.050 2.508 0.816; H -3.186 2.239 -0.526; H -1.526 2.788 -0.852"}}], "notes_on_the_results": {"doubts": ["CCSD(T) is unsure, since its triples move it by 0.60 eV for e⁻ + WO(OMe)2 → W(OMe)2⁺ + O + 2 e⁻.", "The methods disagree on the spin of W(OMe)2: the singlet is lower in r²SCAN-D4, by up to 0.12 eV. The relaxed W(OMe)2 is taken as the triplet in every method.", "The singlet of WO(OMe)⁺ lies too close to its triplet to be sure of its spin.", "The methods disagree on the spin of WO(OMe)⁻: the singlet is lower in r²SCAN-D4, by up to 0.06 eV. The relaxed WO(OMe)⁻ is taken as the triplet in every method.", "In ωB97M-V, WO(OMe)2 at the anion's structure is a mixture of spins (⟨S²⟩ is 0.51, against 0.00 for a pure singlet), and no energy is corrected for that."]}, "run_times": ["search over shapes, conformers and spins, with the learned potential OrbMol-v2, 3 runs (7 to 12 atoms): 28 to 60 s each on 4 vCPUs (AMD EPYC).", "ωB97X-D3(BJ) relaxations of a neutral species, with its vibrations, and its single points in four functionals and with spin–orbit coupling, and its ions at that structure, its Hartree–Fock orbitals and its dipole in small fields, in PySCF, 2 runs (11 to 12 atoms): 880 to 902 s each on 8 vCPUs (AMD EPYC).", "CCSD(T) in a quadruple-zeta basis, in PySCF, 16 runs (7 to 12 atoms): 266 to 7,327 s each on 16 vCPUs (AMD EPYC, Intel Xeon).", "search over the ions' shapes, conformers and spins, with the learned potential OrbMol-v2, 4 runs (5 to 12 atoms): 34 to 58 s each on 4 vCPUs (AMD EPYC).", "ωB97X-D3(BJ) relaxations of a cation, with its vibrations, and its single points in four functionals and with spin–orbit coupling, in PySCF, 2 runs (11 to 12 atoms): 797 to 996 s each on 8 vCPUs (AMD EPYC, Intel Xeon).", "ωB97X-D3(BJ) relaxations of an anion, with its vibrations, and its single points in four functionals and with spin–orbit coupling, in PySCF, 2 runs (11 to 12 atoms): 1,042 to 1,637 s each on 8 vCPUs (AMD EPYC, Intel Xeon).", "ωB97X-D3(BJ) relaxations of a neutral species, with its vibrations, and its single points in four functionals and with spin–orbit coupling, and its ions at that structure, its Hartree–Fock orbitals and its dipole in small fields, in PySCF, 3 runs (1 to 7 atoms): 36 to 1,229 s each on 4 vCPUs (AMD EPYC).", "CCSD(T) in a quadruple-zeta basis, in PySCF, 6 runs (1 to 5 atoms): 5 to 30 s each on 4 vCPUs (AMD EPYC).", "ωB97X-D3(BJ) relaxations of a cation, with its vibrations, and its single points in four functionals and with spin–orbit coupling, in PySCF, 3 runs (1 to 7 atoms): 7 to 1,062 s each on 4 vCPUs (AMD EPYC).", "ωB97X-D3(BJ) relaxations of an anion, with its vibrations, and its single points in four functionals and with spin–orbit coupling, in PySCF, 3 runs (1 to 7 atoms): 10 to 1,228 s each on 4 vCPUs (AMD EPYC).", "a repeat of two charges' ωB97M-V single points, for the orbital between them, in PySCF (12 atoms): 149 s on 8 vCPUs (AMD EPYC)."]}